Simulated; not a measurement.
{"material": "amorphous Sn₆₇Si₂₀Mg₁₃ oxide", "family": "amorphous oxide semiconductors", "design": {"base": "Sn", "second": "Si", "second_percent": 20, "third": "Mg", "third_percent": 13, "fourth": null, "fourth_percent": 0}, "nominal_atomic_percent": {"Mg": 4.53, "O": 65.16, "Si": 6.97, "Sn": 23.34}, "method": "One cell of this glass, which learned potentials quenched from the melt and DFT then relaxed. One cell's values scatter about the glass's. Springs kept the hot anions from pairing. So fast a quench leaves more disorder than a real glass has, and the composition may really crystallise or unmix. VASP then calculated the cells in r²SCAN+rVV10 at one k-point, without spin. A cell counts as relaxed if no force is over 0.15 eV/Å. A learned potential proposes how the ions follow a strain or a field, and directions in which it slides are pinned. That can leave one cell's modulus a fifth too high. The moduli are Voigt's averages, an upper bound. Neighbours are counted within 1.32 times the cation's usual distance to its three nearest anions, and their means are over the cations. The mean bond length averages each kind of bond's median. The formation energy is from the elements' crystals and molecules, whose runs had their own cutoff and k-meshes, with no correction. The electrons' responses are plain r²SCAN's. The spectrum is of independent electrons on a finer mesh, with the empty bands raised by HSE06's shift. Tauc's line is fitted where α is 30,000 to 200,000 per cm, and no gap is given where it ends well below the cells' lowest transitions. The index is at 633 nm, from ε∞ in a finite field, with that spectrum's dispersion.", "check_against_measurements": {"summary": "Against measurements on dense films and bulk glasses of oxides and oxynitrides, this method's mean error, and its root-mean-square error in a change, were: density 1% low and 5% (45 cases); Young's modulus 18% low and 21% (29 cases); index 1% high and 3% (34 cases); dielectric constant κ 3% low and 37% (76 cases); Tauc gap 13% low and 23% (31 cases, and 1 with no value). Over amorphous materials of all sorts, they were 1% high and 2% for 50 bond lengths, and 1% high and 13% for 53 coordination numbers. No formation energy or thermal conductivity was compared.", "properties": {"density": {"bar": "met", "least_change_taken_as_resolved": "12%"}, "Young's modulus": {"bar": "missed, with an error in a change of 21% (23% among films), against a bar of 11% and 64% for predicting no change", "least_change_taken_as_resolved": "26%"}, "refractive index": {"bar": "missed, with an error in a change of 4.1% among films, against a bar of 3.5% and 19% for predicting no change", "least_change_taken_as_resolved": "7%"}, "dielectric constant κ": {"bar": "missed, with an error in a change of 37% (45% among films), against a bar of 15% and 90% for predicting no change", "least_change_taken_as_resolved": "57%"}, "mean bond length": {"bar": "missed, with an error in a change of 2.7% among films, against a bar of 2% and 22% for predicting no change", "least_change_taken_as_resolved": "4%"}, "mean coordination number": {"bar": "missed, with an error in a change of 13% (15% among films), against a bar of 10% and 69% for predicting no change", "least_change_taken_as_resolved": "17%"}}}, "atoms_in_the_cell": {"Mg": 4, "O": 64, "Si": 7, "Sn": 23}, "density_g_per_cm3": 5.268, "youngs_modulus_gpa": 118.269, "mean_coordination": 5.235, "mean_bond_length_angstrom": 1.99, "formation_energy_ev_per_atom": -2.081, "bulk_modulus_gpa": 107.591, "shear_modulus_gpa": 44.908, "failures": [], "structure_from_the_learned_potential": {"cubic_cell_side_angstrom": 10.867, "positions_angstrom": {"Mg": [[1.033, 8.915, 8.664], [9.302, 9.883, 1.898], [6.42, 8.243, 7.137], [8.26, 5.175, 6.2]], "O": [[2.324, 0.14, 1.847], [5.319, 0.773, 2.605], [1.962, 0.984, 10.318], [9.763, 1.872, 7.126], [3.496, 1.318, 6.765], [4.72, 7.317, 6.351], [7.926, 2.954, 10.085], [8.413, 0.239, 0.295], [9.293, 8.073, 4.484], [4.937, 10.39, 4.945], [1.592, 2.69, 8.087], [2.773, 8.783, 5.781], [5.22, 9.757, 7.69], [2.319, 6.347, 6.907], [4.419, 9.16, 2.736], [5.977, 7.377, 8.818], [10.059, 10.585, 5.676], [5.637, 4.534, 10.293], [7.253, 9.269, 5.624], [1.637, 10.617, 7.727], [1.676, 10.788, 4.213], [8.008, 3.926, 4.443], [10.375, 0.871, 1.873], [9.689, 6.005, 3.009], [1.599, 9.271, 10.692], [7.043, 6.617, 5.888], [10.36, 10.343, 9.139], [6.57, 1.354, 7.969], [9.157, 3.821, 1.702], [10.39, 2.039, 4.467], [4.128, 5.391, 1.699], [7.346, 9.752, 2.378], [0.219, 5.784, 0.773], [2.642, 4.989, 3.829], [2.728, 3.412, 0.883], [10.412, 4.782, 8.561], [9.188, 6.692, 7.324], [10.344, 2.298, 9.924], [7.209, 6.235, 1.326], [3.113, 8.216, 8.452], [10.456, 4.707, 5.486], [10.732, 8.45, 2.429], [5.495, 1.947, 10.828], [4.908, 7.591, 0.239], [7.588, 1.752, 2.041], [5.119, 4.919, 5.232], [2.931, 2.015, 3.575], [4.03, 10.243, 10.838], [2.208, 7.067, 1.637], [0.074, 7.319, 9.383], [5.54, 7.204, 3.802], [0.695, 3.554, 2.714], [7.538, 4.042, 7.708], [4.269, 3.359, 8.234], [2.689, 3.682, 6.026], [8.603, 6.095, 9.923], [8.083, 9.061, 7.989], [9.388, 8.523, 0.355], [0.211, 8.496, 6.834], [5.412, 2.195, 5.183], [5.389, 3.456, 2.865], [6.551, 9.745, 10.349], [7.948, 1.189, 5.093], [0.914, 6.936, 4.348]], "Si": [[10.434, 7.368, 3.63], [2.478, 10.609, 0.264], [9.841, 6.278, 8.749], [5.591, 6.406, 5.282], [3.034, 2.745, 7.388], [3.209, 7.697, 6.888], [9.466, 1.245, 5.62]], "Sn": [[9.068, 5.702, 1.054], [9.152, 8.627, 6.361], [4.785, 8.969, 9.483], [9.845, 3.981, 3.714], [9.128, 2.073, 0.697], [8.591, 9.687, 9.753], [4.202, 7.314, 2.074], [6.268, 9.2, 3.919], [6.38, 0.285, 0.989], [5.328, 0.6, 6.643], [1.024, 1.514, 2.988], [0.694, 1.098, 8.835], [6.106, 2.997, 8.959], [4.001, 3.524, 4.438], [3.646, 0.061, 3.45], [6.407, 6.369, 10.401], [0.503, 7.803, 0.566], [9.187, 3.24, 8.512], [4.705, 3.528, 0.973], [1.205, 9.964, 5.938], [6.863, 2.338, 3.807], [1.998, 4.99, 1.85], [1.472, 5.363, 5.487]]}}, "structure_relaxed_by_dft": {"cubic_cell_side_angstrom": 10.846, "positions_angstrom": {"Mg": [[1.048, 8.889, 8.654], [9.273, 9.867, 1.921], [6.415, 8.232, 7.125], [8.259, 5.17, 6.188]], "O": [[2.313, 0.148, 1.843], [5.267, 0.796, 2.566], [1.979, 0.993, 10.291], [9.736, 1.87, 7.12], [3.466, 1.31, 6.716], [4.724, 7.301, 6.339], [7.908, 2.942, 10.061], [8.39, 0.233, 0.297], [9.279, 8.095, 4.464], [4.932, 10.376, 4.925], [1.57, 2.679, 8.059], [2.787, 8.775, 5.774], [5.195, 9.743, 7.675], [2.317, 6.332, 6.906], [4.391, 9.136, 2.729], [5.968, 7.361, 8.795], [10.046, 10.565, 5.685], [5.625, 4.526, 10.265], [7.237, 9.268, 5.622], [1.646, 10.595, 7.73], [1.662, 10.756, 4.207], [7.996, 3.924, 4.439], [10.35, 0.866, 1.871], [9.686, 6.014, 3.002], [1.616, 9.252, 10.67], [7.048, 6.613, 5.868], [10.344, 10.312, 9.133], [6.559, 1.342, 7.951], [9.12, 3.825, 1.692], [10.377, 2.036, 4.463], [4.114, 5.372, 1.671], [7.31, 9.724, 2.369], [0.216, 5.764, 0.76], [2.624, 4.983, 3.801], [2.722, 3.372, 0.875], [10.413, 4.776, 8.533], [9.179, 6.691, 7.308], [10.33, 2.299, 9.923], [7.18, 6.232, 1.332], [3.114, 8.195, 8.446], [10.433, 4.707, 5.471], [10.742, 8.458, 2.427], [5.489, 1.934, 10.79], [4.89, 7.573, 0.238], [7.562, 1.742, 2.04], [5.11, 4.9, 5.235], [2.917, 2.011, 3.587], [4.043, 10.231, 10.834], [2.195, 7.047, 1.627], [0.085, 7.305, 9.379], [5.53, 7.176, 3.79], [0.688, 3.538, 2.687], [7.529, 4.038, 7.69], [4.26, 3.33, 8.215], [2.674, 3.685, 6.014], [8.587, 6.069, 9.897], [8.071, 9.052, 7.977], [9.36, 8.48, 0.379], [0.222, 8.472, 6.829], [5.4, 2.188, 5.174], [5.383, 3.468, 2.858], [6.54, 9.705, 10.326], [7.934, 1.177, 5.069], [0.921, 6.948, 4.364]], "Si": [[10.429, 7.379, 3.626], [2.485, 10.596, 0.265], [9.831, 6.27, 8.732], [5.592, 6.385, 5.271], [3.014, 2.735, 7.367], [3.216, 7.68, 6.879], [9.447, 1.243, 5.615]], "Sn": [[9.043, 5.713, 1.055], [9.14, 8.624, 6.348], [4.776, 8.952, 9.469], [9.827, 3.98, 3.697], [9.098, 2.067, 0.7], [8.578, 9.652, 9.749], [4.179, 7.29, 2.071], [6.252, 9.167, 3.921], [6.345, 0.271, 0.98], [5.309, 0.601, 6.626], [1.018, 1.504, 2.988], [0.688, 1.094, 8.832], [6.104, 2.99, 8.934], [3.987, 3.518, 4.426], [3.629, 0.056, 3.445], [6.39, 6.358, 10.38], [0.511, 7.793, 0.571], [9.182, 3.244, 8.503], [4.699, 3.505, 0.966], [1.214, 9.945, 5.94], [6.85, 2.345, 3.801], [1.98, 4.963, 1.814], [1.471, 5.358, 5.477]]}}, "run_times": ["melt and quench on the learned potential PET-MAD-S 1.6 (with VASP's single points, to correct its pressure), 6 runs (98 to 103 atoms): 1,680 to 4,875 s each on 16 vCPUs (AMD EPYC, Intel Xeon).", "r²SCAN+rVV10 relaxation in VASP, 6 runs (98 to 103 atoms): 300 to 751 s each on 16 vCPUs (AMD EPYC, Intel Xeon).", "r²SCAN response to a field in VASP, 4 runs (98 to 101 atoms): 1,295 to 2,296 s each on 16 vCPUs (AMD EPYC, Intel Xeon).", "r²SCAN+rVV10 force constants in VASP, 4 runs (98 to 101 atoms): 768 to 852 s each on 16 vCPUs (AMD EPYC).", "r²SCAN+rVV10 elastic constants in VASP, 6 runs (98 to 103 atoms): 852 to 1,783 s each on 16 vCPUs (AMD EPYC, Intel Xeon).", "HSE06 levels in VASP, 4 runs (98 to 101 atoms): 150 to 380 s each on 16 vCPUs (AMD EPYC, Intel Xeon).", "r²SCAN optical spectrum in VASP, 4 runs (98 to 101 atoms): 1,313 to 1,948 s each on 16 vCPUs (AMD EPYC, Intel Xeon).", "r²SCAN response to a field in VASP (again, by damped steps, as the Born charges had missed their sum rule) (101 atoms): 5,151 s on 16 vCPUs (AMD EPYC)."]}